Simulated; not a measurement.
{"formula": "Sm3TbO6", "space_group": "R-3", "property": "band gap", "method": {"name": "HSE06, without phonons or spin–orbit coupling", "program": "our DFT code", "known_error": "In our tests on crystals other than halides to which it gave 4 to 6 eV, HSE06 missed 14 measured band gaps by 0.4 eV on average, nearly always too narrow, and 28 edges of absorption by as much, either way."}, "notes": ["Real 4f levels can lie within the gap, and absorb light below it.", "The remaining notes are on the crystal's structure and ground state.", "Sm and Tb are calculated as trivalent, with their 4f electrons held in the core, so those moments and levels are left out. Their PAW files are pslibrary's, regenerated with an added f projector that was set by agreement with VASP."], "values": {"band_gap_eV": 5.43, "gap_type": "direct", "valence_top_at": "Γ", "conduction_bottom_at": "Γ", "least_direct_gap_eV": 5.43}, "structure": {"cell": {"a": 9.836, "c": 11.514}, "sites": [["Sm", "18f", 0.0386, 0.2657, 0.2095], ["Tb", "3a", 0, 0, 0], ["Tb", "3b", 0, 0, 0.5], ["O", "18f", 0.0269, 0.2167, 0.4042], ["O", "18f", 0.0279, 0.1865, 0.8722]], "relaxed_in": "r²SCAN", "starting_structure": "a calculated one from the Alexandria database"}, "ground_state": {"method": "r²SCAN", "program": "our DFT code", "energy_above_hull_meV_per_atom": 10, "band_gap_eV": 4.45, "magnetic_order_without_4f_moments": "none"}, "notes_on_the_results": {"notes": ["The remaining notes are on the crystal's structure and ground state.", "Sm's empty 4f level may really lie below the conduction band, and narrow the gap. Tb's filled 4f level can really lie above the anions' bands, and narrow the gap greatly. Tb₂O₃'s measured optical gap is 3.8 eV (quoted by Gillen et al., arXiv:1208.0503), while in our test HSE06 gave 5.1 with Tb's 4f shell frozen."]}, "run_times": {"this_property": ["Our DFT code, HSE06 single point with band energies (20 atoms, 3×3×3 k-mesh, bands at 3 k-points): 3.2 min on 16 vCPUs (Intel Xeon)."]}}